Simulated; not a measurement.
{"formula": "Fe15Co", "space_group": "Pm-3m", "property": "magnetocrystalline anisotropy and orbital moments", "method": {"name": "r²SCAN with spin–orbit coupling, by second variation with a local stand-in for r²SCAN's exchange–correlation kernel in the spins' response", "program": "dft", "known_error": "We haven't tested its orbital moments against measurements."}, "notes": ["Orbital moments are means over a site's atoms, within atomic spheres, in second variation, and positive where parallel to the atom's spin.", "The finest k-mesh has 256 points, with 109 empty bands and a smearing of 0.1 eV.", "An element's sites are numbered as they come in the structure.", "The remaining notes are on the crystal's structure and ground state.", "r²SCAN puts the magnetic metals Cr, Fe and Co too low in energy beside many of their compounds, so one that has been made can seem unstable, most of all where that element is among its competing phases.", "r²SCAN can give a metal moments that are too large, or that the real one lacks, and can choose the wrong order."], "structure": {"cell": {"a": 5.709}, "sites": [["Fe", "1a", 0, 0, 0], ["Fe", "3c", 0, 0.5, 0.5], ["Fe", "3d", 0.5, 0, 0], ["Fe", "8g", 0.252, 0.252, 0.252], ["Co", "1b", 0.5, 0.5, 0.5]], "relaxed_in": "r²SCAN", "starting_structure": "a calculated one from the Materials Project"}, "values": {"anisotropy_constant_MJ_per_m3": null, "spin_magnetisation_T": 2.57, "orbital_moments_μB": {"spins along a": {"Fe1": 0.039, "Fe2": 0.04, "Fe3": 0.037, "Fe4": 0.039, "Co": 0.067}}}, "ground_state": {"method": "r²SCAN", "program": "dft", "energy_above_hull_meV_per_atom": 3, "magnetic_order": "ferromagnetic"}, "notes_on_the_results": {"notes": ["Spin–orbit coupling is added to the collinear state by second variation. In r²SCAN the spin moments within atomic spheres are Fe1 2.80, Fe2 2.70, Fe3 2.78, Fe4 2.78, Co 1.91 μB.", "The crystal and its order are cubic, so to second order in the coupling no direction is favoured. The fourth-order constant that is left isn't calculated. In a metal it is usually some hundredths of a MJ/m³, but can be much more where an atom has a large orbital moment."]}, "run_times": {"this_property": ["r²SCAN single point with force-theorem magnetic anisotropy (16 atoms, 256 k-points, spin-polarised): 2.0 min on 4 vCPUs (AMD EPYC)."]}}